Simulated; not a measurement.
{"step": "Rh(C2H4)2(Cp)* + O* → Rh(cyclo[CCHCHCHCH])(C2H4)2* + OH*", "abbreviations": {"Cp": "cyclopentadienyl, C5H5"}, "face": "Rh(211)", "about": "Part of a network of reactions for the thermal atomic layer deposition of Rh on itself. The slab was cut from the crystal at rev-vdW-DF2's lattice (a = 3.811 Å), and is 8.4 Å thick, with its lowest 50% of atoms held. It has (111) terraces three atoms wide, between (100) steps. In rev-vdW-DF2's tests of this slab with Cl, CO and an adatom, a finer k-mesh than the energies' moved an energy of adsorption by up to 0.02 eV (1.3%), a wider cell (where the site was the same) by 0.006 eV (0.4%), and more held layers by 0.03 eV (1.7%), where the percentages are of those energies' mean size. The clean slab has no moment in rev-vdW-DF2, but r²SCAN+rVV10 has a magnetic state that is 2 meV an atom lower, which isn't used.", "method": "Plane-wave PAW DFT in our DFT code. rev-vdW-DF2 made the structures and vibrations, from starts that learned potentials proposed, and r²SCAN+rVV10, optB88-vdW and RPBE are single points on those structures. optB88-vdW is close kin to rev-vdW-DF2, so their agreement shows little, and RPBE has no dispersion, so it binds large fragments too weakly. A star marks what is adsorbed. Each fragment is alone in its cell on a clean face, where a film that grows is crowded and rough. Energies are electronic, with no zero-point energy unless they say so. The slab is Rh120, with its lowest 60 atoms held, in a cell of 1.78 nm² by 25 Å, with a dipole correction. Its k-mesh is 2×2 shifted for structures and 2×2 shifted for energies, which are extrapolated from a Gaussian smearing of 0.2 eV. Each energy had a search for lower electronic states. rev-vdW-DF2's also tested for a magnet, and the other methods have spin only where it found one. Wavenumbers are with the slab held still, so by the reduced mass the stretch of a bond to one of its atoms is too low, by up to about half where that atom is much the lighter. Reactants and products are each at their lowest found, and apart, from runs that aren't among those timed here. For a metal complex that any cycle doses, a whole silane, H2, O2, O3 and N2O, that is only among the forms in which it lands from the gas. Atoms count as bonded within 1.22 times the sum of their covalent radii plus 0.1 Å, and hollows of different stacking aren't told apart.", "search": "The learned potential PET-MAD began 18 scans and 40 guesses with the bonds half made, and refined the lowest, which it also tried at 24 other places. Another learned potential climbed from 32 copies of the lowest tops. DFT tried 3 of the lowest paths, and a lower one may exist. Moves between sites and conformers are taken to be faster than the step. One calculator jumped between all these structures, which is the likely cause of any warning on its trajectory's energy.", "known_errors": ["Against 15 barriers of small molecules on Ru, Rh, Ir and NiAl, derived from measurements (three are those of functionals that match molecular beams, one of them RPBE), the mean absolute error was 0.41 eV (46% of the mean size) in rev-vdW-DF2, 0.50 (55%) in r²SCAN+rVV10, 0.35 (39%) in optB88-vdW and 0.16 (18%) in RPBE. On average rev-vdW-DF2 put the 7 from the gas 0.56 eV (77%) too low, the 5 splittings on the surface 0.29 eV (31%) too low and the 3 recombinations 0.28 eV (22%) too high. In rev-vdW-DF2, 29 differences between them of over 0.2 eV (0.87 on average) were 58% off, and 86% had the right sign. So rev-vdW-DF2 missed our pass mark (0.2 eV and 25%, with differences under 50% off and 85% right in sign). RPBE met it. Trends between faces are barely tested. No measured case had a halogen, a precursor or a large ligand, or was on Mo or a silicide.", "In all 26 whole reactions that were checked against tabulated enthalpies (of metal halides, carbonyls and RuO₄), all four methods put the way from the gaseous precursor to the film too far uphill, by a mean 1.6 to 1.9 eV a molecule (47% to 57% of the mean size). Their spread doesn't show this error, and how it's shared among the steps is unknown.", "A random 162 steps were searched again on PET-MAD alone, about three times as hard and from another seed. In rev-vdW-DF2 its top was over 0.1 eV lower (about 14% of a typical barrier) in 24, and that much higher in 11. Only 10 of the lower ones were converged saddles that lead to the products, and those were at most 0.5 eV lower.", "As a test of the program alone, VASP made r²SCAN+rVV10 single points on the same structures for 1099 steps of smaller fragments without spin. Its barriers differed from our DFT code's by a mean 0.004 eV (0.6% of their mean size), and by at most 0.03."], "outcome": "The top is a saddle that was converged on DFT's forces, with a negative curvature along its mode. DFT relaxations from its two sides gave the structures before and after it. Those could stop at 0.05 eV/Å, so either may be a shelf and no true minimum.", "top_above_the_reactants_eV": {"rev-vdW-DF2": 1.37, "r²SCAN+rVV10": 1.37, "optB88-vdW": 1.55, "RPBE": 1.76, "range": "0.39 eV, 26% of their mean size (0.18 eV without RPBE)"}, "reaction_energy_eV": {"rev-vdW-DF2": -1.53, "r²SCAN+rVV10": -1.7, "optB88-vdW": -1.4, "RPBE": -1.57, "range": "0.30 eV, 19% of their mean size (0.30 eV without RPBE)", "signs": "agree"}, "rates": {"about": "By transition-state theory, at kT/h over the highest in free energy of the top and the two sides, with no tunnelling, diffusion or count of equivalent paths. Where two fragments meet, a constant is per site, and is to be multiplied by both coverages. The adsorbate's atoms vibrate harmonically on a rigid slab, with imaginary modes and those under 50 cm⁻¹ raised to that, which understates the entropy of what is loosely bound.", "°C": [200, 300, 400], "forward": {"rev-vdW-DF2_zero_point_change_to_the_top_eV": -0.28, "rev-vdW-DF2_prefactor_over_the_top_at_300_°C_per_s": "3.4e+12", "log10_rate_constant_per_s": {"rev-vdW-DF2": [0.8, 2.9, 4.4], "r²SCAN+rVV10": [0.8, 2.9, 4.4], "optB88-vdW": [-1.1, 1.4, 3.1], "RPBE": [-3.4, -0.5, 1.5], "range": [4.2, 3.4, 2.9], "range_without_RPBE": [1.9, 1.5, 1.3]}}, "backward": {"rev-vdW-DF2_zero_point_change_to_the_top_eV": -0.21, "rev-vdW-DF2_prefactor_over_the_top_at_300_°C_per_s": "2.6e+12", "log10_rate_constant_per_s": {"rev-vdW-DF2": [-16.3, -11.2, -7.7], "r²SCAN+rVV10": [-18.0, -12.7, -8.9], "optB88-vdW": [-16.8, -11.7, -8.1], "RPBE": [-20.9, -15.0, -10.9], "range": [4.6, 3.8, 3.2], "range_without_RPBE": [1.7, 1.5, 1.2]}}}, "in_rev-vdW-DF2": {"apart": {"Rh(C2H4)2(Cp)*": "Rh to 5 Rh; C to 1 Rh (×5)", "O*": "O to 2 Rh", "Rh(cyclo[CCHCHCHCH])(C2H4)2*": "Rh to 5 Rh; C to 1 Rh (×6); H to 1 Rh (×2); C to 2 Rh", "OH*": "O to 2 Rh"}, "along_the_path": {"before": {"eV_against_the_top_on_the_structures_mesh": -1.26, "parting_C22–H23_Å": 1.1, "forming_H23–O24_Å": 3.77, "bonded": "Rh to 5 Rh; C to 3 Rh; H to 1 Rh (×3); C to 1 Rh (×5); O to 2 Rh"}, "top": {"eV_against_the_top_on_the_structures_mesh": 0.0, "parting_C22–H23_Å": 1.43, "forming_H23–O24_Å": 1.33, "bonded": "Rh to 5 Rh; C to 3 Rh; H to 1 Rh (×2); C to 1 Rh (×5); O to 2 Rh"}, "after": {"eV_against_the_top_on_the_structures_mesh": -1.22, "parting_C22–H23_Å": 3.46, "forming_H23–O24_Å": 0.98, "bonded": "Rh to 5 Rh; C to 2 Rh (×2); H to 1 Rh (×2); C to 1 Rh (×4); O to 2 Rh"}}, "at_the_top": {"bonds_to_the_slab_Å": {"Rh1–Rh(s)": [2.62, 2.63, 2.76, 2.86, 2.92], "C2–Rh(s)": [2.15, 2.4, 2.5], "H3–Rh(s)": [1.92], "C11–Rh(s)": [2.22], "H12–Rh(s)": [1.87], "C14–Rh(s)": [2.16], "C18–Rh(s)": [2.25], "C20–Rh(s)": [2.39], "C22–Rh(s)": [2.14], "O24–Rh(s)": [1.98, 2.02]}, "own_bonds_Å": {"C2–H3": 1.16, "Rh1–C5": 2.14, "C2–C5": 1.48, "Rh1–C8": 2.16, "Rh1–C11": 2.24, "C8–C11": 1.42, "C11–H12": 1.16, "Rh1–C16": 2.24, "C14–C16": 1.49, "C16–C18": 1.49, "C18–C20": 1.43, "C14–C22": 1.47, "C20–C22": 1.47}, "bader_charge_e": -0.98, "bader_charges_e": {"Rh1": 0.32, "C2": -0.2, "C5": -0.07, "C8": -0.08, "C11": -0.17, "C14": -0.11, "C16": -0.07, "C18": -0.1, "C20": -0.09, "C22": -0.27, "O24": -0.85}, "work_function_eV": {"clean": 5.14, "with_it": 4.6}, "d_band_centre_of_the_bonded_atoms_when_clean_eV": -1.74, "largest_move_of_a_slab_atom_Å": 0.21, "wavenumbers_cm-1": "1651i 73 107 111 135 137 145 163 182 212 228 229 248 260 267 310 329 332 345 354 410 447 489 527 580 590 672 704 720 728 745 757 775 802 861 873 937 948 966 971 977 1001 1037 1064 1081 1089 1125 1164 1173 1180 1204 1215 1224 1256 1258 1290 1314 1339 1399 1443 2310 2314 2579 2928 2979 2993 3003 3003 3007 3035 3045 3085", "structure_Å": "Rh1 0.00 0.00 1.00; C2 2.72 -0.99 1.25; H3 3.79 -0.84 1.67; H4 2.54 -2.11 1.27; C5 1.76 -0.35 2.18; H6 1.44 -1.00 3.01; H7 2.12 0.61 2.57; C8 -1.08 -0.47 2.81; H9 -2.06 0.02 2.84; H10 -0.45 -0.27 3.68; C11 -0.96 -1.70 2.10; H12 -1.97 -2.23 1.92; H13 -0.18 -2.41 2.40; C14 1.04 2.91 1.36; H15 2.03 2.82 1.83; C16 -0.05 2.05 1.89; H17 0.14 1.71 2.91; C18 -1.28 2.90 1.83; H19 -2.08 2.74 2.56; C20 -0.91 4.20 1.36; H21 -1.46 5.12 1.56; C22 0.52 4.24 1.02; H23 1.58 5.14 1.35; O24 2.81 5.63 1.46; Rh(s) 0.43 -1.63 -1.39; Rh(s) -0.12 1.01 -1.41; Rh(s) 2.28 0.10 -0.54; Rh(s) -1.75 -2.06 0.07; Rh(s) -2.37 0.58 0.00; Rh(s) 2.85 -2.55 -0.70; Rh(s) 4.76 -0.74 0.01; Rh(s) 1.75 2.74 -0.67; Rh(s) -2.69 3.22 0.10; Rh(s) 1.12 5.38 -0.69; Rh(s) 3.00 7.13 0.11; Rh(s) 3.68 4.53 0.05"}}, "notes": ["Whatever has over nine atoms other than H is in a wider cell than the rest. Each energy is taken against its own cell's clean slab."], "doubts": ["Some of these results are doubtful; see the notes after them."], "notes_on_the_results": {"doubts": ["Rh(C2H4)2(Cp)* has a ring that lies on the slab, and holds its Rh by only one carbon, so it's well on the way to splitting.", "Rh(cyclo[CCHCHCHCH])(C2H4)2* has a ring that lies on the slab, and holds its Rh by only one carbon, so it's well on the way to splitting."]}, "run_times": ["a search for a fragment's poses with the learned potential PET-MAD (143 atoms): 2,230 s on 16 vCPUs (AMD EPYC).", "a search for a step's saddles with the learned potential PET-MAD (144 atoms): 1,253 s on 16 vCPUs (Intel Xeon).", "rev-vdW-DF2 search for a saddle and its ends in our DFT code, with the learned potential PET-MAD choosing the steps, 2 runs (144 atoms): 1,675 to 3,387 s each on 16 vCPUs (AMD EPYC, Intel Xeon).", "rev-vdW-DF2 relaxation of a slab in our DFT code (120 atoms): 124 s on 16 vCPUs (AMD EPYC).", "rev-vdW-DF2 single point on a slab in our DFT code, with a search for lower electronic states, 3 runs (120 to 144 atoms): 351 to 682 s each on 16 vCPUs (AMD EPYC, Intel Xeon).", "r²SCAN+rVV10 single point on a slab in our DFT code, with a search for lower electronic states, 2 runs (120 to 144 atoms): 295 to 989 s each on 16 vCPUs (AMD EPYC, Intel Xeon).", "optB88-vdW single point on a slab in our DFT code, with a search for lower electronic states, 2 runs (120 to 144 atoms): 85 to 157 s each on 16 vCPUs (AMD EPYC, Intel Xeon).", "RPBE single point on a slab in our DFT code, with a search for lower electronic states, 2 runs (120 to 144 atoms): 174 to 213 s each on 16 vCPUs (AMD EPYC, Intel Xeon).", "searches for saddles and their ends with a learned potential, and not DFT (144 atoms): 34 s on one shared H100.", "rev-vdW-DF2 force constants of an adsorbate by finite differences in our DFT code, 4 runs (144 atoms): 2,651 to 5,259 s each on 16 vCPUs (AMD EPYC, Intel Xeon)."]}